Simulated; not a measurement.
{"formula": "Sr2MgReO6", "space_group": "C2/m", "property": "surface energy and work function", "of": {"face": "(2 0 -1)", "terminations": ["Mg, with SrO2 at 1.10 Å beneath it as cut", "SrO2, with O at 0.26 Å beneath it as cut"]}, "method": {"name": "r²SCAN on a slab", "program": "dft", "known_error": "In our r²SCAN tests on four faces of Fe and Ni, work functions were 0.25 to 1.0 eV too low, and Fe's mean surface energy matched measurement; other magnets' are untested."}, "notes": ["The slab was started in the crystal's magnetic order, and no other was tried at the face.", "The surface stress is rough: in our test on one face of a metal, it went from 0.8 to 1.9 N/m with the mesh and the thickness.", "The moments are sizes, for each element's outermost atoms, however deep those lie. Each is within a sphere whose radius is about 0.4 of its atom's shortest bond, so a change in that bond at the face changes the value by that alone.", "The cut breaks 22.3 Sr–O (2.67 to 3.02 Å) and 11.2 Mg–O (2.05 Å) bonds per nm², for the two new faces together.", "The slab's two sides differ, so its energy and stress are their means, and any pair of numbers is in the order of the terminations.", "The slab is bare and stoichiometric. A learned potential (PET-OMat) chose its cut and starting positions, from which r²SCAN relaxed it, with its middle held. A reconstruction may have been missed, and no other thickness was tried.", "The values leave out spin–orbit coupling.", "The remaining notes are on the crystal's structure and ground state.", "Without a U, r²SCAN can turn an insulating oxide or halide with moments into a metal.", "The magnetic orders were compared without spin–orbit coupling, which is strong on Re, and can change which is lowest.", "r²SCAN can give a metal moments that are too large, or that the real one lacks, and can choose the wrong order."], "values": {"mean_surface_energy_J_per_m2": 1.39, "work_function_eV": [2.66, 2.93], "mean_tensile_surface_stress_averaged_over_directions_N_per_m": -0.3, "outer_atoms_move_out_from_slab_middle_A": [{"Mg": -0.22}, {"Sr": -0.19, "O": -0.1}], "moment_within_spheres_of_topmost_atoms_μB": [{"Re": 0.72}, {"Re": 0.02}], "their_moment_within_spheres_in_the_crystal_μB": [{"Re": 0.47}, {"Re": 0.47}]}, "structure": {"cell": {"a": 9.651, "b": 5.559, "c": 5.601, "beta": 125.41}, "sites": [["Sr", "4i", 0.2499, 0, 0.749], ["Mg", "2a", 0, 0, 0], ["Re", "2d", 0, 0.5, 0.5], ["O", "4i", 0.2586, 0, 0.2182], ["O", "8j", 0.0206, 0.2582, 0.2795]], "relaxed_in": "r²SCAN", "starting_structure": "a measured one from the Crystallography Open Database", "slab": {"atoms": 40, "thickness_A": 18.2, "surface_cell": {"a": 5.56, "b": 5.57, "gamma": 60.1}}}, "ground_state": {"method": "r²SCAN", "program": "dft", "energy_above_hull_meV_per_atom": 0, "magnetic_order": "ferromagnetic"}, "notes_on_the_results": {"notes": ["Another cut of this face gives 1.38 J/m².", "The remaining notes are on the crystal's structure and ground state.", "The crystal's relaxation began in space group I4/mmm with 10 atoms in the primitive cell, and didn't keep that symmetry.", "The ground state's Fermi level lies about 0.5 eV above a gap of about 1.9 eV, with 1 electron between them for every 10 atoms."]}, "run_times": {"this_property": ["The learned potential PET-OMat, first guess at the structure, which DFT may not use (40 atoms): 12 s on 4 vCPUs (Intel Xeon).", "The learned potential PET-OMat, screening and relaxations of candidate slabs, 5 runs: from 11 s (at most 96 atoms) to 11 min (at most 172 atoms, 9 faces) on 16 vCPUs (AMD EPYC), summing to 28 min.", "r²SCAN relaxation in a fixed cell, 5 runs (spin-polarised, cell with vacuum): from 3.1 min (40 atoms, 49 k-points, 6 steps) to 14 min (120 atoms, 14 k-points, 15 steps) on 16 vCPUs, summing to 41 min.", "r²SCAN single point, 9 runs (spin-polarised): from 2.4 min (40 atoms, 400 k-points) to 7.0 min (160 atoms, 20 k-points, cell with vacuum) on 16 vCPUs (AMD EPYC), summing to 38 min.", "Together these used 28 vCPU-hours.", "These runs were for 5 cuts of its faces together."]}}